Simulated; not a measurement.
{"formula": "Tl2AlCr2S6", "space_group": "C2/m", "property": "magnetic ground state among collinear orders", "method": {"name": "r²SCAN", "program": "dft", "known_error": "On metals of V to Ni other than oxides and halides in our tests, it told rightly whether a magnet has a net moment or is an antiferromagnet in 82 of 96, made strong magnets' net moments 14% too large on average, and gave moments to 13 of 22 that have no magnetic order. Its competing phases and elements may have used any of our builds. Put on one zero, their energies agreed within 0.13 meV per atom in nine of ten, but about one magnetic run in fifty ended in another state."}, "notes": ["The moments are spins alone, and a site's is that within a sphere whose radius is about 0.4 of its atom's shortest bond.", "A label such as S1 counts that element's sites, in the structure's order.", "The values with spin–orbit coupling rest on a further run, with no atom moved and the spins started along c. All the others leave it out.", "The polarisation is averaged over about 0.1 eV.", "Moments that are too large can reverse the polarisation's sign, as they do in iron.", "In our tests r²SCAN made most magnetic metals' net moments too large, a few by over half. A weak moment can be several times too large, and even a large one may not be real.", "Without a U, r²SCAN can turn an insulating sulfide or selenide with moments into a metal, as r²SCAN did GaV₄S₈ in our tests, though most such metals had no gap in HSE06 either."], "caution": "Some of these results are doubtful; see the notes after them.", "structure": {"cell": {"a": 6.134, "b": 10.682, "c": 7.47, "beta": 106.09}, "sites": [["Tl", "4g", 0, 0.1649, 0], ["Al", "2c", 0, 0, 0.5], ["Cr", "4h", 0, 0.33, 0.5], ["S", "4i", 0.2731, 0, 0.3245], ["S", "8j", 0.2282, 0.1673, 0.6794]], "relaxed_in": "r²SCAN", "starting_structure": "a calculated one from the Alexandria database"}, "values": {"magnetic_order": "ferromagnetic", "kind_of_order_is_decided_in_this_method": true, "net_moment_μB_per_formula_unit": 5.37, "magnetisation_T": 0.27, "site_moments_μB": {"Al": 0.03, "Cr": 2.69, "S1": -0.08, "S2": -0.1}, "spin_polarisation_at_fermi_level_percent": 60, "with_spin_orbit": {"sizes_of_spin_moments_μB": {"Cr": 2.69}, "net_spin_moment_μB_per_formula_unit": 5.22}, "without_it_on_the_same_k_points": {"sizes_of_spin_moments_μB": {"Cr": 2.69}, "net_spin_moment_μB_per_formula_unit": 5.22}, "list_of_orders": [{"order": "parallel spins", "energy_meV_per_magnetic_atom": 0}, {"order": "spins opposed in none of the Cr–Cr pairs at 3.51 Å, none at 3.63 Å, half at 7.45 Å and half at 7.47 Å", "energy_meV_per_magnetic_atom": 11.6}, {"order": "spins opposed in none of the Cr–Cr pairs at 3.51 Å, all at 3.63 Å, none at 7.45 Å and none at 7.47 Å", "energy_meV_per_magnetic_atom": 22}, {"order": "spins opposed in none of the Cr–Cr pairs at 3.51 Å, none at 3.63 Å, all at 7.45 Å and all at 7.47 Å", "energy_meV_per_magnetic_atom": 29}, {"order": "spins opposed in all of the Cr–Cr pairs at 3.51 Å, none at 3.63 Å, none at 7.45 Å and all at 7.47 Å", "energy_meV_per_magnetic_atom": 50}]}, "ground_state": {"method": "r²SCAN", "program": "dft", "energy_above_hull_meV_per_atom": 58}, "notes_on_the_results": {"notes": ["By their coarse meshes of k-points, the list's energies can be several meV off.", "This is the lowest state found from 14 collinear starts. The list's distances and energies, per Cr, are from rougher runs with fewer k-points, on the structure relaxed from parallel spins. With the two compared states relaxed and with the full k-points, the best other state of short period (spins opposed in none of the pairs at 3.51 Å, all at 3.63 Å, none at 7.45 Å and none at 7.47 Å) lies 18.5 meV per Cr higher. An order that turns over less often, as with two layers up and two down, or unevenly, as with one spin in four, lies closer to parallel spins, at +10.8 meV per Cr with the full k-points, but isn't counted as the best other state. The list leaves out further states, from +30 up.", "The ground state's Fermi level lies about 0.7 eV below a gap of about 0.8 eV, with 1 hole between them for every 11 atoms."]}}